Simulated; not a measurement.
{"formula": "HfTiPd4", "space_group": "C2/m", "property": "optical response and colour of a metal", "method": {"name": "r²SCAN", "program": "dft", "known_error": "In our tests on 21 metals, its reflectance near 633 nm missed the measured one by 4 percentage points in the median, but by 19 to 28 in copper, TiN and AuAl₂, and in an earlier test by 38 in VN."}, "notes": ["The spectrum is that of independent particles, without local fields or spin–orbit coupling. The free electrons' damping isn't calculated, but taken as 0.1 eV. The transitions between bands are smeared by 0.1 eV, and their lifetimes, which would smooth peaks and dips, are left out.", "A reflectance is a flat surface's at normal incidence, and the colour is that of its mirror reflection in daylight. They and ε are means over polarisations. The film is free-standing and has that mean ε, and the sunlight is AM1.5G. The sphere is far smaller than the wavelength, and a value for a range is a mean over photon energy. The dip is the lowest clear local minimum from 390 to 750 nm, and its place is only rough.", "The lowest plasmon is taken as the first energy at which ε₁ rises through zero with an ε₂ under 2, or under 5 if that zero is sharp. The strongest peak of energy loss can lie far higher. Over 8 eV ε₁ often grazes zero, so the plasmon can be many eV wide, and another zero could have counted. Its energy hasn't been tested against measurement."], "structure": {"cell": {"a": 9.236, "b": 3.463, "c": 6.391, "beta": 110.06}, "sites": [["Hf", "2a", 0, 0, 0], ["Ti", "2c", 0, 0, 0.5], ["Pd", "4i", 0.3375, 0, 0.1796], ["Pd", "4i", 0.3432, 0, 0.6606]], "relaxed_in": "r²SCAN", "starting_structure": "a calculated one from the Alexandria database"}, "values": {"unscreened_plasma_energy_of_free_electrons_eV": 4.36, "least_unscreened_plasma_energy_over_polarisations_eV": 3.7, "polarisation_of_plasmon_and_onset": "in the direction in which the crystal conducts best", "lowest_plasmon_eV": 10.91, "interband_onset_eV": null, "reflectance_percent": {"450 nm": 49, "550 nm": 45, "633 nm": 43, "650 nm": 42}, "permittivity_at_633_nm": {"ε1": 12, "ε2": 13}, "dip_in_reflectance": {"wavelength_nm": 690, "reflectance_percent": 41}, "interband_ε2": {"0.5 eV": 31, "0.75 eV": 28, "1 eV": 26, "1.25 eV": 14, "1.5 eV": 11, "2 eV": 14, "3 eV": 20, "5 eV": 11}, "colour_CIELAB": {"L*": 73, "a*": 1, "b*": -3, "C*": 3}, "sunlight_absorbed_by_an_opaque_piece_percent": 49, "daylight_through_a_10_nm_film_percent": 26, "width_of_hyperbolic_range_eV": 0.0, "absorption_of_a_small_sphere_in_water_um2_per_um3": {"400 to 700 nm": 9.8, "700 to 1350 nm": 7.0}, "mean_interband_ε2_from_800_to_2500_nm": 22}, "ground_state": {"method": "r²SCAN", "program": "dft", "energy_above_hull_meV_per_atom": 44, "magnetic_order": "none"}, "notes_on_the_results": {"notes": ["The free electrons' plasma energy is 4.36 eV (4.9 along b, 4.4 nearly perpendicular to the ab plane and 3.7 at 10° from a). The plasmon is given for light polarised in the direction in which the crystal conducts best. That polarisation's ε₁ first rises through zero at 1.53 eV, but with an ε₂ of 14 that is too damped to count as a plasmon. The lowest zero that is sharp, or has little loss, is the plasmon at 10.91 eV.", "Up to 8 eV, the mean ε₂ of the transitions between bands has a local peak of 20 at 3.0 eV. For light polarised in the direction in which the crystal conducts best, the ε₂ of the transitions between bands is already over 1 at 0.3 eV, the lowest energy that is looked at, so no onset is given. A clear window, in which it stays under 1 just above the plasmon, is looked for only where the plasmon lies under 5 eV.", "At 633 nm, depending on the polarisation, the reflectance runs from 40 to 46%, a contrast of 6 points.", "Between 0.5 and 5 eV, a small sphere of it in water absorbs with its most prominent peak at 1.60 eV, where its cross-section for each volume is 9.1 μm² per μm³ and ε is 0.67 + 13i for the polarisation that absorbs most. By 5 eV that cross-section has risen further, to 49. The sphere's plasmon needs ε₁ near −3.5 and a small ε₂.", "From 0.91 eV to 1.57 eV, ε₁ is negative for one polarisation and positive for another, and that is the widest of several such stretches. But to count as hyperbolic it has to be larger in size than ε₂ in both, and no such range is 0.05 eV wide. Within that stretch it comes nearest at 1.20 eV, where ε is −13 + 17i along b and 7.3 + 9.9i perpendicular to the bc plane."]}, "run_times": {"this_property": ["r²SCAN single point with independent-particle optics (6 atoms, 768 k-points, 384-point k-mesh for the optics, 117 bands, k·p interpolation between the k-points): 1.9 min on 4 vCPUs (AMD EPYC)."]}}